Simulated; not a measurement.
{"formula": "La2Au3Sn6", "space_group": "I4mm", "property": "plasma frequency and Fermi velocity", "method": {"name": "r²SCAN", "program": "The DFT code and BoltzTraP2 26.3.1", "known_error": "In our tests on 28 metals, its plasma frequencies missed the measured ones by 13% in the median and were mostly too high, most of all in the magnets Fe and FeSn, at 1.7 and 2.6 times the measured."}, "notes": ["BoltzTraP2 interpolated the bands from 513 irreducible k-points. The sums over the Fermi surface are at 300 K, without spin–orbit coupling. The plasma frequency is Drude's, unscreened. All electrons are taken to have one mean free path λ, which isn't calculated. Correlations that make electrons heavier are left out."], "structure": {"cell": {"a": 4.586, "c": 27.178}, "sites": [["La", "2a", 0, 0, 0], ["La", "2a", 0, 0, 0.3076], ["Au", "2a", 0, 0, 0.5513], ["Au", "4b", 0, 0.5, 0.4001], ["Sn", "2a", 0, 0, 0.4547], ["Sn", "2a", 0, 0, 0.8386], ["Sn", "4b", 0, 0.5, 0.1086], ["Sn", "4b", 0, 0.5, 0.2148]], "relaxed_in": "r²SCAN", "starting_structure": "a calculated one, made by putting other elements into a structure from the Materials Project or the Crystallography Open Database and relaxing it with the learned potential PET-OMat"}, "values": {"plasma_frequency_eV": 3.67, "rms_fermi_velocity_1e5_m_per_s": 5.53, "resistivity_times_mean_free_path_1e-16_ohm_m2": 22.5, "lowest_plasma_frequency_eV": 2.65, "highest_plasma_frequency_eV": 4.08, "resistivity_times_mean_free_path_along_best_axis_1e-16_ohm_m2": 18.4, "resistivity_times_mean_free_path_along_worst_axis_1e-16_ohm_m2": 40.1}, "ground_state": {"method": "r²SCAN", "program": "dft", "energy_above_hull_meV_per_atom": 40, "magnetic_order": "none"}, "notes_on_the_results": {"notes": ["The plasma frequency is 4.08 eV in the ab plane and 2.65 along c, with a root mean square of 3.67. On their own k-mesh, these sums have 0.44 states per eV and atom at the Fermi level.", "The resistivity times λ is 18.4 × 10⁻¹⁶ Ω m² in the ab plane and 40.1 along c, with a harmonic mean of 22.5.", "The remaining notes are on the crystal's structure and ground state.", "The crystal lies 40 meV per atom above another structure of this formula, one built by analogy with a form of La₂Zn₃Ge₆, in space group Cmcm."]}, "run_times": {"this_property": ["r²SCAN single point with band energies (11 atoms, 144 k-points, bands at 35 k-points): 20 s on 4 vCPUs (AMD EPYC).", "r²SCAN single point with band energies, 6 runs (11 atoms, 144 k-points): from 19 s (bands at 198 k-points) to 70 s (bands at 513 k-points) on 16 vCPUs, summing to 5.0 min.", "BoltzTraP2, band interpolation and Boltzmann transport, 4 runs (11 atoms, 5 bands): from 4 s (35 irreducible k-points) to 9 s (513 irreducible k-points) on 4 vCPUs (Intel Xeon), summing to 23 s.", "Together these used 83 vCPU-minutes."]}}